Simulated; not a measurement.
{"formula": "La2Ni4AsP3", "space_group": "P-4m2", "property": "relaxed structure and formation energy", "method": {"name": "r²SCAN", "program": "dft", "known_error": "On compounds other than oxides and halides in our tests, it missed measured formation enthalpies by 0.06 eV per atom and volumes by 1.6% on average. Its competing phases and elements may have used any of our builds. Put on one zero, their energies agreed within 0.13 meV per atom in nine of ten, but about one magnetic run in fifty ended in another state."}, "notes": ["A learned potential took the relaxation's first steps, and DFT finished it. No distortion of lower symmetry was looked for, except any that an order of spins or orbitals brings, so the crystal may be unstable against one.", "The hull is built from a list of measured and predicted phases of these elements, in the same method. Most of those were relaxed by a learned potential and then loosely by DFT, which in a few left the potential's cell as it was.", "In our tests the cohesive energies of 22 transition metals missed by 0.4 eV per atom on average, and a compound carries its elements' errors in proportion.", "The states at the Fermi level are averaged over about 0.1 eV.", "A label such as Ni1 counts that element's sites, in the structure's order.", "Our list of phases has no other structure of this formula, so none was compared."], "structure": {"cell": {"a": 4.131, "c": 9.255}, "sites": [["La", "2g", 0, 0.5, 0.2457], ["Ni", "1a", 0, 0, 0], ["Ni", "1b", 0.5, 0.5, 0], ["Ni", "2g", 0, 0.5, 0.618], ["As", "1c", 0.5, 0.5, 0.5], ["P", "1d", 0, 0, 0.5], ["P", "2g", 0, 0.5, 0.8746]], "relaxed_in": "r²SCAN", "before_relaxation": {"source": "a calculated one from the Alexandria database", "space_group": "P-4m2", "cell": {"a": 4.137, "c": 9.323}, "sites": [["La", "2g", 0, 0.5, 0.2461], ["Ni", "1a", 0, 0, 0], ["Ni", "1b", 0.5, 0.5, 0], ["Ni", "2g", 0, 0.5, 0.6207], ["As", "1c", 0.5, 0.5, 0.5], ["P", "1d", 0, 0, 0.5], ["P", "2g", 0, 0.5, 0.8737]]}}, "values": {"formation_energy_eV_per_atom": -1.014, "energy_above_hull_meV_per_atom": 63, "cohesive_energy_eV_per_atom": 4.96, "band_gap_eV": 0.0, "states_at_fermi_level_per_eV_per_atom": 0.38, "unenhanced_sommerfeld_coefficient_mJ_per_K2_per_mol_of_atoms": 0.9, "density_g_per_cm3": 7.15, "volume_Å3_per_atom": 15.8, "magnetic_order": "none", "dimensions_of_bonding": 3, "is_polar": false, "nearest_neighbours_Å": {"Ni–As": 2.34, "Ni–P": 2.34, "La–Ni": 3.07}, "neighbours": {"La": "8 Ni (4 at 3.07 and 4 at 3.18 Å), 6 P at 3.13 Å and 2 As at 3.13 Å [1 more P at 3.43 Å]", "Ni1 and Ni2": "4 P at 2.37 Å, 4 Ni at 2.92 Å and 4 La at 3.07 Å [NiP₄ tetrahedron, angles 104 to 121°]", "Ni3": "2 As at 2.34 Å, 3 P (2 at 2.34 and 1 at 2.38 Å) and 4 La at 3.18 Å [distorted NiAs₂P₃ square pyramid]", "As": "4 Ni at 2.34 Å and 4 La at 3.13 Å", "P1": "4 Ni at 2.34 Å and 4 La at 3.13 Å", "P2": "5 Ni (4 at 2.37 and 1 at 2.38 Å) and 4 La at 3.13 Å"}, "lowest_mixture_of_other_formulas": [{"formula": "LaNi5P3", "space_group": "Cmcm", "share_of_atoms": 0.67, "formation_energy_eV_per_atom": -0.864, "structure_is_from": "the Materials Project"}, {"formula": "LaAs", "space_group": "Fm-3m", "share_of_atoms": 0.2, "formation_energy_eV_per_atom": -1.838, "structure_is_from": "the Materials Project"}, {"formula": "La6Ni6P17", "space_group": "I-43m", "share_of_atoms": 0.123, "formation_energy_eV_per_atom": -1.038, "structure_is_from": "the Materials Project"}, {"formula": "NiP2", "space_group": "Pnnm", "share_of_atoms": 0.006, "formation_energy_eV_per_atom": -0.436, "structure_is_by_analogy": true}], "energy_above_that_mixture_meV_per_atom": 63}, "notes_on_the_results": {"notes": ["Through its 2 As and 6 P, La shares faces with 4 La and 5 Ni, edges with 4 La and 4 Ni, and corners with 4 La and 12 Ni. Through their 4 P, Ni1 and Ni2 each share edges with 4 La and 4 Ni, and corners with 8 La and 8 Ni (Ni–P–Ni 119 to 121°). Through its 2 As and 3 P, Ni3 shares faces with 5 La, edges with 4 Ni, and corners with 4 La and 8 Ni (Ni–P/As–Ni 119 to 124°).", "The formation energy is relative to double hcp La, ferromagnetic fcc Ni, black As (not its usual form) and black P (measured enthalpies usually start from red P or else from white P, which lies higher).", "No lower state came from starting with parallel or opposed spins."]}, "run_times": {"relaxation_and_ground_state": ["The learned potential PET-OMat, first guess at the structure, which DFT may not use (10 atoms): 10 s on 4 vCPUs (AMD EPYC).", "r²SCAN single point, 10 runs: from 13 s (10 atoms, 196 k-points, light settings) to 50 s (20 atoms, 98 k-points, spin-polarised, light settings) on 4 vCPUs (AMD EPYC), summing to 3.6 min.", "r²SCAN single point, 2 runs (20 atoms, spin-polarised, light settings): 23 s (108 k-points) and 34 s (128 k-points) on 16 vCPUs (AMD EPYC).", "r²SCAN relaxation (10 atoms, 256 k-points, 5 steps): 37 s on 4 vCPUs (AMD EPYC).", "r²SCAN relaxation (10 atoms, 576 k-points, 4 steps): 13 s on 16 vCPUs (AMD EPYC).", "r²SCAN single point with band energies (10 atoms, 294 k-points, bands at 144 k-points): 12 s on 16 vCPUs (AMD EPYC).", "Together these used 40 vCPU-minutes."]}}